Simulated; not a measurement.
{"material": "amorphous SiO₂/largely crystalline HfO₂ with an oxide layer of 75% Pr and 25% Sr", "family": "dipole layers between amorphous silica and largely crystalline hafnia", "design": {"dopant": "Sr", "codopant": "Pr", "share": 75}, "added_cations_1e14_per_cm2": {"Pr": 5.44, "Sr": 1.81}, "method": "Learned potentials made this structure. NEP89 quenched the two films, and PET-MAD relaxed them, and then, with every mass set to 25 u, melted the middle of the stack at 5000 K, held it at 3200 K for 4.5 ps, cooled it to 1400 K in 9 ps and then to 100 K, and relaxed it. r²SCAN in our DFT code at 500 eV (PAW, Γ point, dipole correction) then relaxed it for up to 12 steps, towards 0.12 eV/Å. Atoms tagged 0 stayed where the potentials put them, and those tagged 2 moved as one body. The undoped stacks' and crystalline oxides' values were calculated beforehand in our DFT code, with the same PAW files. A threshold shift is the vacuum step of a blank, which is the same stack with a layer of HfO₂, less this stack's. The learned potential is poor for open 4f shells, so it melted La in place of Pr, and only the DFT relaxation tells the two apart. There Pr is trivalent, with its 4f electrons held in the core, so their levels are left out of the gap.", "check_against_measurements": "This method missed its check: for six elements, differences between mean shifts were 0.32 V off, where 0.25 was allowed and predicting no change gives 0.44. That supports a large change's direction, and not its size. The other quantities are unchecked. No measured shift was compared for Pr. Measured with Sr alone, in other stacks: the most negative of five caps of unknown dose (Kirsch et al., Applied Physics Letters, 2008), whose shifts were 0.25 to 0.6 V in size (Sivasubramani et al., VLSI Symposium 2007).", "limits": "There is no silicon channel, gate metal or fixed charge, and the layer was put at the interface by hand. The potentials have no explicit long-range electrostatics. PET-MAD's energies favour large dipoles more than r²SCAN's do, so it probably exaggerates differences between layers. The slab's free faces can set its gap. The melt's height is fixed by an assumed volume for each oxide, which the added thickness mostly repeats.", "note": "This is one small glass. Its step scatters from glass to glass by 0.6 to 1.2 V, depending on the layer, so only the mean of many is a prediction. A state's shares are as our DFT code divides it among the atoms, and another division would give other shares.", "caution": "Some of these results are doubtful; see the notes after them.", "zero_of_the_shifts": "The blank only adds HfO₂ to HfO₂, which should shift nothing, yet its vacuum step lies 0.26 ± 0.05 V from that of the stack with no layer, for an unknown cause. So the zero of these shifts is unsure by about that much, and those from the blank were mostly more negative than the measured ones.", "threshold_shift_of_all_cells_V": {"mean": -0.801, "standard_error": 0.067, "cells": 128, "mean_from_the_stack_with_no_layer": -0.536}, "r2SCAN": {"vacuum_step_hafnia_less_silica_eV": -0.938, "slab_gap_eV": 4.061, "highest_filled_state_shares": {"O": 0.92, "Si": 0.0, "Hf": 0.03, "Pr": 0.06, "Sr": 0.0}, "lowest_empty_state_shares": {"O": 0.68, "Si": 0.09, "Hf": 0.05, "Pr": 0.15, "Sr": 0.04}, "threshold_shift_V": -0.986, "largest_force_left_eV_per_angstrom": 0.117, "dopants": {"Pr": {"effective_coordination_number": 5.6, "oxygen_bond_angstrom": 2.387, "share_of_its_oxygens_on_Si": 0.39, "share_of_its_oxygens_on_Hf": 0.57}, "Sr": {"effective_coordination_number": 5.42, "oxygen_bond_angstrom": 2.505, "share_of_its_oxygens_on_Si": 0.4, "share_of_its_oxygens_on_Hf": 0.8}}, "Si_O_Si_bridges": 43, "oxygens_on_one_Si": 10, "O_O_bonds": 0}, "structure_from_the_learned_potentials": {"cell_angstrom": [10.5, 10.5, 29.0], "elements": "O O O O O Si O Si O O O O Si O Si O Si O Si O O O O Si O Si Si Si O Si O O O Si O Si Si O Si Si O O Si O O Si O Si O O O O O O O Si Si O O O O Si O O O O O O Si O O Si O O O O Hf O Hf Hf Hf Hf O O O O O O O Hf O O O O O O Hf O Hf Hf O O O O O O Hf O O O O Hf O Hf O O O Hf O Hf O O O O Hf O O O O O Hf Hf Hf O O Hf Hf O O Hf O Hf Hf Hf O Pr Pr O Pr Pr O O O Sr O Pr O O O O Sr O Pr", "tags": "1110100010101001100111111110100100011111110100100011001110100000010000101121112222212122212111212212111121221121212122222211221222121111121121121111111111111111111", "positions_angstrom": [[4.694, 1.632, 10.27], [2.472, 7.753, 9.733], [5.556, 5.972, 11.062], [7.817, 4.798, 7.813], [10.177, 4.093, 12.039], [1.522, 1.25, 6.062], [5.402, 3.393, 7.556], [4.64, 0.647, 6.194], [0.665, 10.487, 18.06], [2.52, 8.545, 5.242], [3.992, 4.555, 9.62], [1.077, 5.396, 6.543], [4.566, 0.374, 9.301], [9.558, 6.74, 7.774], [8.636, 4.002, 6.657], [9.53, 0.986, 9.249], [2.777, 7.727, 11.32], [3.071, 0.876, 5.948], [10.462, 2.067, 8.416], [4.161, 8.389, 11.802], [1.621, 8.446, 12.177], [7.572, 6.766, 9.559], [2.318, 7.323, 16.163], [9.525, 5.44, 11.438], [9.886, 9.468, 11.108], [10.495, 8.39, 12.177], [5.54, 9.2, 11.524], [1.106, 8.886, 5.96], [7.982, 5.731, 11.975], [4.436, 5.568, 5.561], [0.708, 10.421, 5.5], [0.622, 2.949, 9.668], [4.964, 9.688, 5.56], [10.241, 6.297, 6.355], [1.336, 2.779, 5.457], [7.371, 2.835, 15.558], [4.159, 5.192, 11.083], [7.996, 0.796, 11.507], [3.106, 3.372, 13.137], [9.423, 0.531, 10.839], [2.936, 6.12, 11.582], [9.505, 5.108, 9.862], [2.011, 4.146, 6.089], [10.26, 6.834, 11.709], [1.316, 8.785, 7.586], [4.153, 4.334, 8.041], [2.014, 3.093, 11.98], [5.995, 3.208, 6.032], [0.04, 7.7, 5.577], [4.352, 5.691, 7.182], [5.795, 6.583, 16.519], [5.716, 10.323, 12.645], [7.597, 3.036, 5.926], [9.241, 5.176, 5.688], [3.064, 10.199, 9.18], [0.581, 2.903, 11.29], [6.979, 6.68, 11.053], [9.753, 3.099, 7.398], [6.812, 8.146, 11.699], [5.626, 4.54, 5.167], [3.855, 8.33, 7.481], [4.02, 8.399, 5.852], [4.667, 7.1, 5.115], [5.421, 1.825, 5.428], [1.115, 1.322, 7.608], [5.521, 9.697, 9.981], [2.792, 3.655, 7.442], [5.012, 0.698, 7.778], [2.661, 8.774, 8.504], [3.067, 4.83, 5.047], [4.348, 4.089, 12.267], [8.626, 5.834, 8.743], [0.048, 7.953, 18.658], [5.83, 2.927, 19.628], [2.219, 1.96, 23.951], [4.97, 0.392, 16.156], [4.025, 9.347, 19.84], [5.752, 8.247, 20.141], [7.469, 8.358, 23.524], [2.217, 5.772, 22.429], [0.468, 8.359, 23.527], [0.469, 3.108, 23.526], [7.469, 6.885, 22.136], [2.084, 1.844, 16.346], [0.468, 9.61, 21.942], [9.469, 6.739, 16.338], [0.469, 1.637, 22.137], [5.72, 7.213, 23.95], [0.469, 4.36, 21.944], [5.837, 6.757, 18.641], [9.216, 9.652, 23.898], [5.744, 5.48, 20.328], [5.686, 0.295, 20.186], [2.564, 9.789, 14.943], [9.217, 1.96, 23.95], [9.006, 2.909, 19.803], [3.969, 8.358, 23.528], [7.467, 1.635, 22.136], [5.485, 1.426, 18.175], [5.718, 5.772, 22.428], [2.648, 4.084, 14.476], [2.137, 2.962, 19.932], [3.849, 2.771, 18.097], [7.422, 0.509, 18.248], [2.218, 7.211, 23.953], [7.04, 4.299, 14.939], [5.717, 0.522, 22.426], [9.218, 7.211, 23.952], [3.808, 0.224, 18.378], [2.277, 5.392, 20.327], [3.966, 4.358, 21.945], [0.62, 9.482, 19.85], [7.468, 9.609, 21.941], [3.389, 0.986, 15.205], [3.966, 9.608, 21.943], [2.13, 0.354, 20.286], [2.216, 9.653, 23.901], [2.218, 0.523, 22.427], [0.469, 6.886, 22.137], [9.218, 0.523, 22.425], [5.718, 1.962, 23.951], [5.718, 4.404, 23.903], [4.199, 5.383, 18.338], [0.314, 5.14, 18.175], [7.468, 3.107, 23.527], [3.968, 1.636, 22.138], [7.698, 7.956, 18.589], [3.968, 6.884, 22.14], [7.466, 4.359, 21.944], [2.215, 4.403, 23.904], [7.443, 4.1, 19.888], [9.218, 5.772, 22.428], [7.341, 9.583, 19.798], [9.239, 5.53, 20.268], [9.237, 10.359, 20.157], [2.164, 1.545, 18.462], [3.936, 4.066, 19.817], [9.218, 4.401, 23.9], [2.301, 8.327, 20.041], [9.331, 1.098, 17.649], [5.719, 9.653, 23.9], [0.294, 3.924, 19.795], [9.193, 6.51, 18.331], [3.968, 3.107, 23.528], [6.269, 2.66, 16.749], [7.618, 6.514, 15.057], [0.57, 8.776, 15.88], [7.457, 5.312, 18.266], [2.216, 6.715, 18.4], [4.454, 8.449, 15.819], [3.899, 1.99, 13.512], [0.336, 2.503, 18.167], [7.163, 1.805, 14.316], [0.582, 3.82, 16.051], [10.491, 1.455, 11.693], [6.014, 2.027, 12.06], [8.844, 2.648, 16.288], [9.308, 10.428, 16.07], [4.292, 8.096, 18.165], [9.878, 8.619, 13.648], [4.649, 4.42, 16.179], [6.615, 8.481, 14.714], [7.891, 10.136, 14.008]]}, "structure_after_r2SCAN": {"cell_angstrom": [10.5, 10.5, 29.0], "elements": "O O O O O Si O Si O O O O Si O Si O Si O Si O O O O Si O Si Si Si O Si O O O Si O Si Si O Si Si O O Si O O Si O Si O O O O O O O Si Si O O O O Si O O O O O O Si O O Si O O O O Hf O Hf Hf Hf Hf O O O O O O O Hf O O O O O O Hf O Hf Hf O O O O O O Hf O O O O Hf O Hf O O O Hf O Hf O O O O Hf O O O O O Hf Hf Hf O O Hf Hf O O Hf O Hf Hf Hf O Pr Pr O Pr Pr O O O Sr O Pr O O O O Sr O Pr", "tags": "1110100010101001100111111110100100011111110100100011001110100000010000101121112222212122212111212212111121221121212122222211221222121111121121121111111111111111111", "positions_angstrom": [[4.752, 1.598, 10.285], [2.513, 7.663, 9.658], [5.685, 5.858, 11.157], [7.817, 4.798, 7.813], [10.306, 4.087, 12.001], [1.522, 1.25, 6.062], [5.402, 3.393, 7.556], [4.64, 0.647, 6.194], [0.726, 9.865, 17.661], [2.52, 8.545, 5.242], [4.058, 4.563, 9.612], [1.077, 5.396, 6.543], [4.575, 0.366, 9.305], [9.558, 6.74, 7.774], [8.636, 4.002, 6.657], [9.502, 0.987, 9.192], [2.827, 7.617, 11.24], [3.071, 0.876, 5.948], [10.462, 2.067, 8.416], [4.228, 8.239, 11.687], [1.688, 8.4, 12.054], [7.605, 6.761, 9.578], [2.303, 6.76, 15.87], [9.629, 5.401, 11.352], [9.997, 9.419, 10.92], [10.574, 8.305, 11.957], [5.541, 9.141, 11.445], [1.106, 8.886, 5.96], [8.137, 5.779, 12.008], [4.436, 5.568, 5.561], [0.708, 10.421, 5.5], [0.654, 2.922, 9.648], [4.964, 9.688, 5.56], [10.241, 6.297, 6.355], [1.336, 2.779, 5.457], [7.472, 2.311, 15.308], [4.256, 5.123, 11.095], [7.943, 0.532, 11.382], [3.182, 3.168, 13.021], [9.396, 0.442, 10.751], [3.004, 6.026, 11.567], [9.421, 4.956, 9.821], [2.011, 4.146, 6.089], [10.417, 6.785, 11.356], [1.316, 8.785, 7.586], [4.153, 4.334, 8.041], [2.068, 2.826, 11.908], [5.995, 3.208, 6.032], [0.04, 7.7, 5.577], [4.352, 5.691, 7.182], [5.784, 5.896, 16.195], [5.599, 10.203, 12.634], [7.597, 3.036, 5.926], [9.241, 5.176, 5.688], [3.061, 10.187, 9.196], [0.609, 2.814, 11.259], [7.057, 6.664, 11.086], [9.753, 3.099, 7.398], [6.876, 8.166, 11.62], [5.626, 4.54, 5.167], [3.855, 8.33, 7.481], [4.02, 8.399, 5.852], [4.667, 7.1, 5.115], [5.421, 1.825, 5.428], [1.115, 1.322, 7.608], [5.521, 9.653, 9.916], [2.792, 3.655, 7.442], [5.012, 0.698, 7.778], [2.661, 8.774, 8.504], [3.067, 4.83, 5.047], [4.408, 3.949, 12.2], [8.626, 5.834, 8.743], [0.127, 7.298, 18.238], [5.935, 2.216, 19.288], [2.298, 1.184, 23.555], [5.14, -0.256, 15.776], [4.09, 8.645, 19.45], [5.832, 7.541, 19.769], [7.548, 7.582, 23.128], [2.296, 4.995, 22.032], [0.548, 7.583, 23.13], [0.548, 2.331, 23.13], [7.548, 6.109, 21.74], [2.37, 1.268, 15.906], [0.547, 8.833, 21.545], [9.517, 6.154, 15.943], [0.548, 0.86, 21.74], [5.799, 6.437, 23.554], [0.548, 3.583, 21.547], [5.911, 6.054, 18.29], [9.296, 8.876, 23.501], [5.843, 4.75, 19.937], [5.741, -0.431, 19.801], [2.627, 9.199, 14.624], [9.297, 1.184, 23.554], [9.088, 2.161, 19.196], [4.048, 7.582, 23.131], [7.547, 0.859, 21.74], [5.591, 0.714, 17.819], [5.797, 4.995, 22.032], [2.661, 3.895, 14.316], [2.242, 2.208, 19.561], [3.977, 2.064, 17.764], [7.504, -0.155, 17.926], [2.297, 6.435, 23.556], [6.996, 3.68, 14.547], [5.797, -0.254, 22.029], [9.298, 6.435, 23.555], [3.898, -0.508, 17.943], [2.281, 4.617, 19.93], [4.045, 3.581, 21.549], [0.701, 8.805, 19.45], [7.547, 8.832, 21.544], [3.602, 0.339, 14.756], [4.046, 8.832, 21.546], [2.234, -0.37, 19.874], [2.295, 8.877, 23.504], [2.297, -0.254, 22.03], [0.548, 6.11, 21.741], [9.298, -0.253, 22.029], [5.797, 1.186, 23.554], [5.797, 3.627, 23.506], [4.241, 4.69, 17.998], [0.425, 4.503, 17.771], [7.547, 2.331, 23.13], [4.048, 0.859, 21.741], [7.786, 7.258, 18.222], [4.047, 6.108, 21.744], [7.545, 3.582, 21.547], [2.294, 3.626, 23.507], [7.549, 3.39, 19.466], [9.298, 4.996, 22.031], [7.423, 8.878, 19.41], [9.327, 4.766, 19.865], [9.322, 9.658, 19.802], [2.295, 0.856, 18.042], [4.029, 3.336, 19.44], [9.297, 3.625, 23.503], [2.355, 7.625, 19.672], [9.399, 0.591, 17.377], [5.798, 8.877, 23.503], [0.448, 3.252, 19.376], [9.289, 5.832, 17.916], [4.048, 2.331, 23.131], [6.386, 2.062, 16.486], [7.575, 5.896, 14.796], [0.585, 8.26, 15.607], [7.548, 4.641, 17.86], [2.29, 6.045, 18.045], [4.426, 7.802, 15.551], [4.052, 1.852, 13.433], [0.538, 1.897, 17.719], [7.345, 1.269, 14.091], [0.685, 3.251, 15.662], [10.374, 1.433, 11.648], [6.145, 1.908, 12.103], [8.94, 2.2, 16.03], [9.265, 9.928, 15.793], [4.345, 7.379, 17.834], [9.891, 8.384, 13.404], [4.67, 3.717, 15.865], [6.511, 7.814, 14.364], [7.808, 9.574, 13.868]]}, "notes_on_the_results": {"known_limit": "Where our DFT code holds a lanthanide's 4f shell in the core, it uses pslibrary's PAW files with an added f projector. That projector was set by agreement with VASP, so a repeat in VASP isn't wholly independent. "}, "run_times": ["melt and quench of 2 cells with the learned potential PET-MAD, 64 runs (163 atoms): 2,326 to 5,967 s each on 4 vCPUs (AMD EPYC, Intel Xeon).", "r²SCAN relaxation in our DFT code, 128 runs (163 atoms): 181 to 1,067 s each on 16 vCPUs (AMD EPYC, Intel Xeon).", "HSE06 single point in our DFT code, 4 runs (163 atoms): 485 to 1,467 s each on 16 vCPUs (AMD EPYC, Intel Xeon)."]}